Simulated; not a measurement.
{"formula": "La2MnIr4Si3", "space_group": "P-4m2", "property": "magnetic moments under pressure", "method": {"name": "r²SCAN, from cells of slightly less and more volume with the shape and atoms relaxed, at 0 K", "program": "dft", "known_error": "In our tests of r²SCAN on three strongly magnetic metals, the net moment's fall with pressure was within 12% of the measured one in two of them, but three times too small in YFe₂, and in 29 crystals whose d ln m/d ln V was 1 or more, another meta-GGA found no magnetic order in half, and typically differed by a factor of two in the rest."}, "notes": ["The values leave out spin–orbit coupling.", "The remaining notes are on the crystal's structure and ground state.", "r²SCAN can give a metal moments that are too large, or that the real one lacks, and can choose the wrong order."], "values": {"log_moment_slope_with_log_volume": 0.76, "hydrostatic_bulk_modulus_GPa": 165}, "structure": {"cell": {"a": 4.177, "c": 10.203}, "sites": [["La", "2g", 0, 0.5, 0.2488], ["Mn", "1a", 0, 0, 0], ["Ir", "1c", 0.5, 0.5, 0.5], ["Ir", "1d", 0, 0, 0.5], ["Ir", "2g", 0, 0.5, 0.866], ["Si", "1b", 0.5, 0.5, 0], ["Si", "2g", 0, 0.5, 0.6242]], "relaxed_in": "r²SCAN", "starting_structure": "a calculated one from the Alexandria database"}, "ground_state": {"method": "r²SCAN", "program": "dft", "energy_above_hull_meV_per_atom": 0, "magnetic_order": "antiferromagnetic"}, "notes_on_the_results": {"notes": ["With 2% less and more volume (steps of 0.02 in ln V), and the shape and atoms relaxed, in the same magnetic order, the pressure changes by +3.46 and −3.16 GPa, which is a bulk modulus of 165 GPa. Each 1% of volume changes a by 0.32% and c by 0.37%.", "The integral of the spin density's size, which is 0.47 μB per atom, changes by −1.57% when squeezed and by +1.48% when stretched, so d ln m/d ln V is 0.76."]}, "run_times": {"this_property": ["r²SCAN relaxation in a fixed cell, 5 runs (20 atoms, 243 k-points, spin-polarised): from 19 s (1 step) to 1.8 min (4 steps) on 16 vCPUs, summing to 4.2 min."]}}